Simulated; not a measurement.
{"material": "Si₀.₀₃₁₂₅Ge₀.₉₆₈₇₅/GaAs on GaAs(110)", "family": "junctions between semiconductors of different families", "design": {"substrate": "GaAs", "face": "110", "first": "Si0.03125Ge0.96875", "second": "GaAs"}, "junction": "Si₀.₀₃₁₂₅Ge₀.₉₆₈₇₅/GaAs on GaAs(110)", "substrate": "GaAs", "face": "110", "method": "VASP. Each layer is strained to the substrate's lattice and relaxed in r²SCAN+rVV10. Its band edges are HSE06's, plus the shift that spin–orbit coupling gives the valence edge in r²SCAN. A superlattice of the two, relaxed in r²SCAN, lines them up. An alloy's conduction edge is the centre of its lowest unfolded valley. Its valence edge comes from the centre of its cell's three top levels, split again by the standard three-band formula, with its parents' calculated splitting under this strain and the cell's own strength of spin–orbit coupling.", "check_against_measurements": {"summary": "Against 14 measured junctions between families, the barrier for holes missed by 0.38 eV on average and by up to 0.75. Ten have germanium or its tin alloy as one side, six of them from one laboratory, and all ten steps came out too large in size. Only two join a III–V to a II–VI, and both came out about 0.2 eV too small. The other two, with silicon and copper chloride, came out 0.6 eV too small, and silicon-rich layers were left out of these rules after that was seen. Ten were measured on (001), where the offset depends on the interface's make-up, and all were calculated on (110). Barriers for electrons missed by 0.34 on average, their changes were no better than predicting none, and the gaps weren't scored.", "properties": {"barrier for holes": {"bar": "missed, with values 0.38 eV off on average against a bar of 0.34, though its error in a change is 0.17 where predicting no change has 0.49", "least_change_taken_as_resolved": "0.65 eV"}}, "failed": {"barrier for electrons": "an error in a change of 0.34 eV, against a bar of 0.17 and 0.33 for predicting no change"}}, "limits": "The atoms are at rest and the interfaces abrupt. Each layer is taken as coherent and uniform, whether or not it could be grown so. This method's gaps are mostly too small, by up to about 0.3 eV in cubic III–V compounds, 0.5 in cubic II–VI ones and 0.9 in ZnO, so it can close a narrow gap that is really open. Real interfaces between families mix and dope each other, which is left out. Against the centre of the top levels in cells of 256 atoms, in r²SCAN without spin–orbit coupling, an alloy's valence edge was mostly within 0.04 eV, but up to 0.12 too low in alloys of very unlike anions, whose highest, partly localised level lay up to 0.18 above it. The small cell also mixes the valleys, so the conduction edge can lie 0.3 eV above the cell's lowest level, and is then uncertain by about 0.1.", "definition": "A barrier is the step in energy that a carrier meets in passing from the first layer into the second, as the mean of the superlattice's two interfaces. For electrons it is the second layer's conduction edge less the first's, and for holes the first layer's valence edge less the second's.", "barriers_eV": {"HSE06": {"electrons": 0.016, "holes": 0.589}, "HSE06 with spin–orbit coupling": {"electrons": 0.016, "holes": 0.568}}, "alignment_as_calculated": "of type I, with both carriers in the first layer, though its smaller barrier is near enough to zero for the method's error to change the type", "first_layer": {"material": "Si0.03125Ge0.96875", "cell": "one special quasirandom structure of 32 atoms", "unstrained_a_by_Vegards_law_A": 5.643, "mean_strain_in_plane_percent": 0.14, "strain_along_growth_axis_percent": -0.04, "mean_tensile_stress_in_plane_GPa": 0.2, "mean_bond_lengths_A": {"Ge–Ge": 2.448, "Si–Ge": 2.409}, "band_gap_eV": {"HSE06": 0.808, "HSE06 with spin–orbit coupling": 0.72}, "HSE06_valleys_above_conduction_edge_eV": {"L": [0.0, 0.0, 0.02, 0.02], "Γ": [0.15], "Δ": [0.23, 0.23, 0.23], "X": [0.4, 0.4, 0.39]}, "splitting_of_top_two_valence_bands_from_its_parents_under_this_strain_eV": 0.011, "small_cells_own_highest_level_above_the_valence_edge_eV": 0.0, "structure_before_relaxing": {"cell_A": [[7.992, 0.0, 0.0], [0.0, 11.302, 0.0], [0.0, 0.0, 7.974]], "symbols": ["Si", "Ge", "Ge", "Ge", "Ge", "Ge", "Ge", "Ge", "Ge", "Ge", "Ge", "Ge", "Ge", "Ge", "Ge", "Ge", "Ge", "Ge", "Ge", "Ge", "Ge", "Ge", "Ge", "Ge", "Ge", "Ge", "Ge", "Ge", "Ge", "Ge", "Ge", "Ge"], "positions_A": [[0.0, 0.0, 0.997], [0.0, 1.413, 2.99], [1.998, 2.826, 2.99], [1.998, 4.238, 0.997], [0.0, 0.0, 4.984], [0.0, 1.413, 6.977], [1.998, 2.826, 6.977], [1.998, 4.238, 4.984], [0.0, 5.651, 0.997], [0.0, 7.064, 2.99], [1.998, 8.476, 2.99], [1.998, 9.889, 0.997], [0.0, 5.651, 4.984], [0.0, 7.064, 6.977], [1.998, 8.476, 6.977], [1.998, 9.889, 4.984], [3.996, 0.0, 0.997], [3.996, 1.413, 2.99], [5.994, 2.826, 2.99], [5.994, 4.238, 0.997], [3.996, 0.0, 4.984], [3.996, 1.413, 6.977], [5.994, 2.826, 6.977], [5.994, 4.238, 4.984], [3.996, 5.651, 0.997], [3.996, 7.064, 2.99], [5.994, 8.476, 2.99], [5.994, 9.889, 0.997], [3.996, 5.651, 4.984], [3.996, 7.064, 6.977], [5.994, 8.476, 6.977], [5.994, 9.889, 4.984]]}, "structure_after_relaxing": {"cell_A": [[7.992, 0.0, 0.0], [0.0, 11.302, 0.0], [0.0, 0.0, 7.977]], "symbols": ["Si", "Ge", "Ge", "Ge", "Ge", "Ge", "Ge", "Ge", "Ge", "Ge", "Ge", "Ge", "Ge", "Ge", "Ge", "Ge", "Ge", "Ge", "Ge", "Ge", "Ge", "Ge", "Ge", "Ge", "Ge", "Ge", "Ge", "Ge", "Ge", "Ge", "Ge", "Ge"], "positions_A": [[-0.0, -0.001, 0.997], [-0.0, 1.39, 2.964], [1.993, 2.818, 2.987], [1.998, 4.239, 0.997], [0.0, -0.001, 4.986], [-0.0, 1.39, 7.008], [1.993, 2.818, 6.984], [1.993, 4.232, 4.986], [0.0, 5.65, 0.997], [-0.0, 7.065, 2.992], [1.993, 8.483, 2.987], [1.97, 9.913, 0.997], [-0.0, 5.65, 4.986], [0.0, 7.065, 6.98], [1.993, 8.483, 6.985], [1.997, 9.89, 4.986], [3.996, -0.001, 0.997], [3.996, 1.414, 2.991], [5.999, 2.818, 2.987], [5.994, 4.239, 0.997], [3.996, -0.0, 4.986], [3.996, 1.414, 6.981], [5.999, 2.818, 6.984], [5.999, 4.232, 4.986], [3.996, 5.651, 0.997], [3.996, 7.071, 2.988], [5.998, 8.483, 2.987], [6.021, 9.913, 0.997], [3.996, 5.65, 4.986], [3.996, 7.071, 6.984], [5.998, 8.483, 6.985], [5.994, 9.89, 4.986]]}}, "second_layer": {"material": "GaAs", "cell": "four atoms", "unstrained_a_by_Vegards_law_A": 5.651, "mean_strain_in_plane_percent": 0.0, "strain_along_growth_axis_percent": -0.0, "mean_tensile_stress_in_plane_GPa": -0.0, "mean_bond_lengths_A": {"Ga–As": 2.447}, "band_gap_eV": {"HSE06": 1.412, "HSE06 with spin–orbit coupling": 1.304}, "HSE06_valleys_above_conduction_edge_eV": {"Γ": [-0.0], "L": [0.35, 0.35, 0.35, 0.35], "Δ": [0.62, 0.62, 0.62], "X": [0.65, 0.65, 0.65]}, "r2SCAN_splitting_of_top_two_valence_bands_eV": 0.0, "structure_before_relaxing": {"cell_A": [[3.996, 0.0, 0.0], [0.0, 5.651, 0.0], [0.0, 0.0, 3.996]], "symbols": ["Ga", "As", "Ga", "As"], "positions_A": [[0.0, 0.0, 0.999], [0.0, 1.413, 2.997], [1.998, 2.826, 2.997], [1.998, 4.238, 0.999]]}, "structure_after_relaxing": {"cell_A": [[3.996, 0.0, 0.0], [0.0, 5.651, 0.0], [0.0, 0.0, 3.996]], "symbols": ["Ga", "As", "Ga", "As"], "positions_A": [[0.0, 0.0, 0.999], [0.0, 1.413, 2.997], [1.998, 2.826, 2.997], [1.998, 4.238, 0.999]]}}, "superlattice_before_relaxing": {"cell_A": [[7.992, 0.0, 0.0], [0.0, 11.302, 0.0], [0.0, 0.0, 31.938]], "symbols": ["Si", "Ge", "Ge", "Ge", "Ge", "Ge", "Ge", "Ge", "Ge", "Ge", "Ge", "Ge", "Ge", "Ge", "Ge", "Ge", "Ge", "Ge", "Ge", "Ge", "Ge", "Ge", "Ge", "Ge", "Ge", "Ge", "Ge", "Ge", "Ge", "Ge", "Ge", "Ge", "Si", "Ge", "Ge", "Ge", "Ge", "Ge", "Ge", "Ge", "Ge", "Ge", "Ge", "Ge", "Ge", "Ge", "Ge", "Ge", "Ge", "Ge", "Ge", "Ge", "Ge", "Ge", "Ge", "Ge", "Ge", "Ge", "Ge", "Ge", "Ge", "Ge", "Ge", "Ge", "Ga", "As", "Ga", "As", "Ga", "As", "Ga", "As", "Ga", "As", "Ga", "As", "Ga", "As", "Ga", "As", "Ga", "As", "Ga", "As", "Ga", "As", "Ga", "As", "Ga", "As", "Ga", "As", "Ga", "As", "Ga", "As", "Ga", "As", "Ga", "As", "Ga", "As", "Ga", "As", "Ga", "As", "Ga", "As", "Ga", "As", "Ga", "As", "Ga", "As", "Ga", "As", "Ga", "As", "Ga", "As", "Ga", "As", "Ga", "As", "Ga", "As", "Ga", "As"], "positions_A": [[7.992, 11.301, 0.997], [-0.0, 1.39, 2.964], [1.993, 2.818, 2.987], [1.998, 4.239, 0.997], [0.0, 11.301, 4.986], [7.992, 1.39, 7.008], [1.993, 2.818, 6.984], [1.993, 4.232, 4.986], [0.0, 5.65, 0.997], [7.992, 7.065, 2.992], [1.993, 8.483, 2.987], [1.97, 9.913, 0.997], [7.992, 5.65, 4.986], [0.0, 7.065, 6.98], [1.993, 8.483, 6.985], [1.997, 9.89, 4.986], [3.996, 11.301, 0.997], [3.996, 1.414, 2.991], [5.999, 2.818, 2.987], [5.994, 4.239, 0.997], [3.996, 11.302, 4.986], [3.996, 1.414, 6.981], [5.999, 2.818, 6.984], [5.999, 4.232, 4.986], [3.996, 5.651, 0.997], [3.996, 7.071, 2.988], [5.998, 8.483, 2.987], [6.021, 9.913, 0.997], [3.996, 5.65, 4.986], [3.996, 7.071, 6.984], [5.998, 8.483, 6.985], [5.994, 9.89, 4.986], [7.992, 11.301, 8.975], [-0.0, 1.39, 10.941], [1.993, 2.818, 10.965], [1.998, 4.239, 8.975], [0.0, 11.301, 12.963], [7.992, 1.39, 14.985], [1.993, 2.818, 14.962], [1.993, 4.232, 12.963], [0.0, 5.65, 8.975], [7.992, 7.065, 10.969], [1.993, 8.483, 10.965], [1.97, 9.913, 8.975], [7.992, 5.65, 12.963], [0.0, 7.065, 14.957], [1.993, 8.483, 14.962], [1.997, 9.89, 12.963], [3.996, 11.301, 8.975], [3.996, 1.414, 10.968], [5.999, 2.818, 10.965], [5.994, 4.239, 8.975], [3.996, 11.302, 12.963], [3.996, 1.414, 14.958], [5.999, 2.818, 14.962], [5.999, 4.232, 12.963], [3.996, 5.651, 8.975], [3.996, 7.071, 10.965], [5.998, 8.483, 10.965], [6.021, 9.913, 8.975], [3.996, 5.65, 12.963], [3.996, 7.071, 14.961], [5.998, 8.483, 14.962], [5.994, 9.89, 12.963], [0.0, 0.0, 16.954], [0.0, 1.413, 18.952], [1.998, 2.826, 18.952], [1.998, 4.238, 16.954], [0.0, 0.0, 20.95], [0.0, 1.413, 22.947], [1.998, 2.826, 22.947], [1.998, 4.238, 20.95], [0.0, 0.0, 24.945], [0.0, 1.413, 26.943], [1.998, 2.826, 26.943], [1.998, 4.238, 24.945], [0.0, 0.0, 28.941], [0.0, 1.413, 30.939], [1.998, 2.826, 30.939], [1.998, 4.238, 28.941], [0.0, 5.651, 16.954], [0.0, 7.064, 18.952], [1.998, 8.476, 18.952], [1.998, 9.889, 16.954], [0.0, 5.651, 20.95], [0.0, 7.064, 22.947], [1.998, 8.476, 22.947], [1.998, 9.889, 20.95], [0.0, 5.651, 24.945], [0.0, 7.064, 26.943], [1.998, 8.476, 26.943], [1.998, 9.889, 24.945], [0.0, 5.651, 28.941], [0.0, 7.064, 30.939], [1.998, 8.476, 30.939], [1.998, 9.889, 28.941], [3.996, 0.0, 16.954], [3.996, 1.413, 18.952], [5.994, 2.826, 18.952], [5.994, 4.238, 16.954], [3.996, 0.0, 20.95], [3.996, 1.413, 22.947], [5.994, 2.826, 22.947], [5.994, 4.238, 20.95], [3.996, 0.0, 24.945], [3.996, 1.413, 26.943], [5.994, 2.826, 26.943], [5.994, 4.238, 24.945], [3.996, 0.0, 28.941], [3.996, 1.413, 30.939], [5.994, 2.826, 30.939], [5.994, 4.238, 28.941], [3.996, 5.651, 16.954], [3.996, 7.064, 18.952], [5.994, 8.476, 18.952], [5.994, 9.889, 16.954], [3.996, 5.651, 20.95], [3.996, 7.064, 22.947], [5.994, 8.476, 22.947], [5.994, 9.889, 20.95], [3.996, 5.651, 24.945], [3.996, 7.064, 26.943], [5.994, 8.476, 26.943], [5.994, 9.889, 24.945], [3.996, 5.651, 28.941], [3.996, 7.064, 30.939], [5.994, 8.476, 30.939], [5.994, 9.889, 28.941]]}, "superlattice_after_relaxing": {"cell_A": [[7.992, 0.0, 0.0], [0.0, 11.302, 0.0], [0.0, 0.0, 31.938]], "symbols": ["Si", "Ge", "Ge", "Ge", "Ge", "Ge", "Ge", "Ge", "Ge", "Ge", "Ge", "Ge", "Ge", "Ge", "Ge", "Ge", "Ge", "Ge", "Ge", "Ge", "Ge", "Ge", "Ge", "Ge", "Ge", "Ge", "Ge", "Ge", "Ge", "Ge", "Ge", "Ge", "Si", "Ge", "Ge", "Ge", "Ge", "Ge", "Ge", "Ge", "Ge", "Ge", "Ge", "Ge", "Ge", "Ge", "Ge", "Ge", "Ge", "Ge", "Ge", "Ge", "Ge", "Ge", "Ge", "Ge", "Ge", "Ge", "Ge", "Ge", "Ge", "Ge", "Ge", "Ge", "Ga", "As", "Ga", "As", "Ga", "As", "Ga", "As", "Ga", "As", "Ga", "As", "Ga", "As", "Ga", "As", "Ga", "As", "Ga", "As", "Ga", "As", "Ga", "As", "Ga", "As", "Ga", "As", "Ga", "As", "Ga", "As", "Ga", "As", "Ga", "As", "Ga", "As", "Ga", "As", "Ga", "As", "Ga", "As", "Ga", "As", "Ga", "As", "Ga", "As", "Ga", "As", "Ga", "As", "Ga", "As", "Ga", "As", "Ga", "As", "Ga", "As", "Ga", "As"], "positions_A": [[7.992, 11.336, 1.012], [0.0, 1.471, 2.948], [1.991, 2.903, 2.99], [1.998, 4.268, 0.967], [0.0, 11.377, 4.972], [7.992, 1.464, 6.996], [1.993, 2.893, 6.99], [1.993, 4.306, 4.992], [-0.0, 5.676, 1.024], [7.992, 7.151, 2.981], [1.993, 8.57, 2.989], [1.962, 9.945, 0.966], [7.992, 5.725, 4.975], [0.0, 7.138, 6.973], [1.993, 8.557, 6.99], [1.997, 9.964, 4.992], [3.996, 11.322, 1.024], [3.996, 1.5, 2.978], [6.0, 2.903, 2.99], [5.993, 4.268, 0.967], [3.996, 11.377, 4.974], [3.996, 1.488, 6.973], [5.999, 2.893, 6.99], [5.999, 4.306, 4.992], [3.996, 5.678, 1.026], [3.996, 7.159, 2.978], [5.999, 8.57, 2.989], [6.029, 9.945, 0.966], [3.996, 5.725, 4.975], [3.996, 7.146, 6.976], [5.999, 8.557, 6.99], [5.995, 9.964, 4.992], [7.992, 11.377, 8.961], [0.0, 1.463, 10.924], [1.992, 2.893, 10.974], [1.998, 4.313, 8.982], [0.0, 11.39, 12.947], [7.992, 1.442, 14.98], [1.998, 2.851, 14.928], [1.995, 4.323, 12.968], [0.0, 5.725, 8.97], [7.992, 7.141, 10.963], [1.993, 8.561, 10.974], [1.969, 9.989, 8.98], [7.992, 5.739, 12.96], [0.0, 7.09, 14.992], [1.999, 8.499, 14.93], [1.997, 9.977, 12.974], [3.996, 11.376, 8.968], [3.996, 1.488, 10.961], [6.0, 2.893, 10.974], [5.993, 4.313, 8.982], [3.996, 11.389, 12.961], [3.996, 1.441, 14.991], [5.993, 2.851, 14.928], [5.996, 4.323, 12.968], [3.996, 5.727, 8.968], [3.996, 7.152, 10.954], [5.999, 8.561, 10.974], [6.023, 9.988, 8.98], [3.996, 5.738, 12.949], [3.996, 7.087, 14.986], [5.993, 8.499, 14.93], [5.994, 9.977, 12.974], [0.0, -0.023, 16.928], [0.0, 1.329, 18.968], [1.998, 2.738, 18.956], [1.998, 4.196, 16.98], [-0.0, -0.075, 20.964], [-0.0, 1.339, 22.959], [1.998, 2.752, 22.943], [1.998, 4.164, 20.946], [-0.0, -0.073, 24.956], [-0.0, 1.34, 26.959], [1.998, 2.752, 26.932], [1.997, 4.165, 24.937], [-0.0, -0.09, 28.95], [-0.0, 1.347, 30.955], [1.997, 2.797, 30.97], [1.996, 4.152, 28.93], [0.0, 5.627, 16.935], [0.0, 6.981, 18.972], [1.998, 8.39, 18.956], [1.998, 9.847, 16.98], [-0.0, 5.576, 20.964], [-0.0, 6.992, 22.955], [1.998, 8.404, 22.942], [1.998, 9.816, 20.946], [-0.0, 5.578, 24.948], [-0.0, 6.988, 26.946], [1.998, 8.4, 26.929], [1.998, 9.816, 24.938], [-0.0, 5.564, 28.938], [-0.0, 7.024, 30.913], [1.993, 8.463, 30.97], [1.999, 9.806, 28.923], [3.996, -0.023, 16.934], [3.996, 1.33, 18.971], [5.994, 2.738, 18.956], [5.994, 4.196, 16.98], [3.996, -0.075, 20.964], [3.996, 1.341, 22.955], [5.994, 2.752, 22.943], [5.994, 4.164, 20.946], [3.996, -0.073, 24.948], [3.996, 1.34, 26.945], [5.993, 2.752, 26.932], [5.994, 4.165, 24.937], [3.996, -0.086, 28.934], [3.996, 1.37, 30.913], [5.995, 2.797, 30.97], [5.995, 4.152, 28.93], [3.996, 5.627, 16.932], [3.996, 6.981, 18.971], [5.994, 8.39, 18.956], [5.993, 9.847, 16.98], [3.996, 5.576, 20.964], [3.996, 6.992, 22.957], [5.994, 8.404, 22.942], [5.994, 9.816, 20.946], [3.996, 5.577, 24.95], [3.996, 6.986, 26.951], [5.993, 8.4, 26.929], [5.994, 9.816, 24.937], [3.996, 5.566, 28.948], [3.996, 7.036, 30.922], [5.999, 8.463, 30.97], [5.993, 9.806, 28.923]]}, "run_times": ["r²SCAN+rVV10 relaxation of a strained layer in VASP, 2 runs (4 to 32 atoms): 31 to 2,545 s each on 16 vCPUs (AMD EPYC).", "r²SCAN and HSE06 levels of a strained layer in VASP, 2 runs (4 to 32 atoms): 118 to 3,695 s each on 16 vCPUs (AMD EPYC).", "r²SCAN levels of a strained layer, without and with spin–orbit coupling, in VASP, 2 runs (4 to 32 atoms): 30 to 859 s each on 16 vCPUs (AMD EPYC, Intel Xeon).", "r²SCAN relaxation of the superlattice in VASP (128 atoms): 1,287 s on 60 vCPUs (Intel Xeon)."]}